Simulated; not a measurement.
{"formula": "K2PdC2", "space_group": "P-3m1", "property": "orbital make-up of the electronic states", "method": {"name": "r²SCAN, with Löwdin's projections of the states", "program": "our DFT code", "known_error": "In our tests on 61 crystals, our DFT code and VASP agreed within 0.05 eV on a centre and 1 point on a share nine times in ten, but another choice of orbitals often changes a share by 10 to 60% of itself, and typically moves a centre by 0.1 eV, or by 0.3 for an early metal's d and 0.7 for a metal's p."}, "notes": ["Our DFT code projects the states on free atoms' orbitals, made orthogonal by Löwdin's method, and our own script averages over energy, so counts and shares are approximate.", "A shell's centre is the mean energy of the middle 80% of its filled states, over all its element's atoms, and its marks are the means around their 10% and 90% points. Its count includes its share of the bonds, so a formally empty shell has one too.", "Energies are from the valence-band top, and states are counted down to −12 eV, or −17 for K 3p and C 2p. A shell may have gaps between its marks, so its centre is a mean and needn't be a level. Weight in a distant band can pull a mark far out, and the centre too.", "The shares of the highest filled and the lowest empty state are means over any states that are degenerate with them. Those within 0.3 eV can differ, since a flatter band nearby can outweigh that state.", "The remaining notes are on the crystal's structure and ground state.", "In an intermetallic compound, boride, carbide or silicide of a transition metal, the gap in r²SCAN can be too wide as well as too narrow."], "caution": "Some of these results are doubtful; see the notes after them.", "values": {"filled_shells": {"K 3p": {"electrons_per_atom": 6.0, "centre_eV": -14.04, "lower_mark_eV": -14.3, "upper_mark_eV": -13.8}, "Pd 4d": {"electrons_per_atom": 9.3, "centre_eV": -1.45, "lower_mark_eV": -3.9, "upper_mark_eV": -0.5}, "C 2p": {"electrons_per_atom": 3.3, "centre_eV": -3.21, "lower_mark_eV": -8.8, "upper_mark_eV": -0.7}}, "shares_within_0.3_eV_of_the_valence_band_top_percent": {"Pd 4d": 61, "C 2p": 36, "the rest": 3}, "shares_within_0.3_eV_of_the_conduction_band_bottom_percent": {"C 2p": 34, "Pd 4d": 2, "the rest": 64}, "shares_of_the_highest_filled_state_percent": {"Pd 4d": 62, "C 2p": 37, "the rest": 1}, "shares_of_the_lowest_empty_state_percent": {"C 2p": 34, "the rest": 66}}, "structure": {"cell": {"a": 5.113, "c": 5.26}, "sites": [["K", "2d", "1/3", "2/3", 0.2826], ["Pd", "1a", 0, 0, 0], ["C", "2c", 0, 0, 0.38]], "relaxed_in": "r²SCAN", "starting_structure": "a calculated one from the Materials Project"}, "ground_state": {"method": "r²SCAN", "program": "our DFT code", "energy_above_hull_meV_per_atom": 0, "magnetic_order": "none"}, "notes_on_the_results": {"notes": ["The highest energy at which K 3p holds most of the states is −13.87 eV, with no empty range between that and the next filled states.", "The rest of the states lies in shells that aren't named, such as most elements' outer s, or in no orbital, as between the atoms. At the conduction-band bottom it is so large that the named shells are a poor description. Most metals' empty p shells aren't projected on, so their neighbours' counts and shares take in part of that weight."]}, "run_times": {"this_property": ["Our DFT code, r²SCAN single point with density of states (5 atoms, 180 k-points, 1,859-point k-mesh for the density of states): 14 s on 4 vCPUs (AMD EPYC)."]}}